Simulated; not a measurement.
{"formula": "YIrZn", "space_group": "Pnma", "property": "Mössbauer parameters", "of": {"nucleus": "193Ir"}, "method": {"name": "r²SCAN", "program": "dft", "known_error": "These runs use's own PAW data, which differ from the ground state's."}, "notes": ["Spin–orbit coupling is left out, which can move the gradients at and beside Ir. In our tests it moved some heavy elements' by next to nothing, and Bi's in Bi₂Se₃ by over half.", "Where the asymmetry is near 1, the signs and Vzz's axis say little."], "structure": {"cell": {"a": 6.904, "b": 4.115, "c": 7.949}, "sites": [["Y", "4c", 0.0285, 0.25, 0.1853], ["Ir", "4c", 0.2648, 0.25, 0.8827], ["Zn", "4c", 0.1465, 0.25, 0.5679]], "relaxed_in": "r²SCAN", "starting_structure": "a guess, made by putting other elements into another crystal's structure, and relaxing or resizing it with learned potentials"}, "values": {"sites": {"Ir": {"isomer_shift_mm_per_s": 1.66, "quadrupole_splitting_mm_per_s": 2.66, "Vzz_1e21_V_per_m2": 15.4, "asymmetry": 0.87, "Vzz_axis": "at 89° to its shortest bond (to Zn)"}}}, "ground_state": {"method": "r²SCAN", "program": "dft", "energy_above_hull_meV_per_atom": 0, "magnetic_order": "none"}, "notes_on_the_results": {"notes": ["The parameters are for atoms at rest. Velocities are for the γ ray of 73 keV. The splitting has the sign of eQVzz, for the ground level's tabulated quadrupole moment Q of +751 mb (Stone, IAEA, INDC(NDS)-0833, 2021).", "By Löwdin's projections in the DFT code, Ir's d orbitals hold 8.43 electrons, and dxy + dx²−y² − (dxz + dyz)/2 − dz² is +0.01, with z along the axis of Vzz. These counts move charge from anions to cations, so they compare only between sites with like neighbours, and to about 0.03 electron. A positive imbalance makes Vzz more positive, but uneven p orbitals, which aren't counted, often outweigh it.", "The isomer shift is against Ir metal, from the density at the nucleus by a straight line that is fitted to the measured shifts of 7 sites. So few sites make the known error itself unsure, and five of them are complex ions, which we calculated in salts of our own choice."]}, "run_times": {"this_property": ["r²SCAN single point with electric field gradients (12 atoms, 840 k-points): 3.0 min on 4 vCPUs (Intel Xeon).", "r²SCAN single point with electric field gradients on a coarser k-mesh as a check (12 atoms, 400 k-points): 24 s on 4 vCPUs (Intel Xeon).", "r²SCAN single point (12 atoms, 400 k-points): 15 s on 16 vCPUs (AMD EPYC).", "Together these used 18 vCPU-minutes."]}}